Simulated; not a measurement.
{"material": "amorphous Al₄₈Zr₃₁La₂₁ oxide", "nominal_atomic_percent": {"Al": 18.08, "La": 7.91, "O": 62.34, "Zr": 11.68}, "how_its_cells_were_made": "The learned potential PET-MAD-S 1.6 cooled 6 melts of about 100 atoms (starting temperature 3600 to 4500 K) at 79 to 99 K/ps, with its pressure corrected to DFT's, to 45% of their starting temperature, and then to 300 K in a few ps. VASP, in r²SCAN+rVV10 without spin, then relaxed each glass's atoms and volume at 0 K. Springs kept the hot anions from pairing. So fast a quench leaves more disorder than a real glass has, and the composition may really crystallise or unmix.", "cell": "Number 2 of 6. One cell's values scatter about the glass's.", "atoms_in_the_cell": {"Al": 18, "La": 8, "O": 61, "Zr": 11}, "structure": {"method": "A learned potential's quench, last relaxed in r²SCAN+rVV10 by our DFT code.", "cubic_cell_side_angstrom": 10.783, "positions_angstrom": {"Al": [[10.18, 3.82, 5.65], [4.38, 0.33, 5.35], [0.13, 8.95, 9.96], [0.47, 0.92, 9.24], [5.38, 1.43, 10.48], [0.45, 1.35, 1.66], [3.0, 10.67, 8.44], [2.05, 7.08, 3.77], [6.15, 0.21, 7.93], [8.24, 8.19, 9.76], [8.95, 2.91, 2.76], [5.33, 2.95, 6.45], [6.35, 2.44, 3.74], [5.02, 4.71, 9.27], [6.48, 3.6, 1.01], [3.92, 1.3, 2.65], [3.83, 8.73, 1.69], [1.89, 10.37, 3.51]], "La": [[6.86, 9.85, 3.34], [7.54, 5.62, 4.19], [10.09, 8.59, 2.54], [2.59, 2.99, 10.67], [8.09, 3.03, 8.36], [1.46, 8.82, 6.55], [2.84, 5.21, 6.69], [2.07, 6.64, 10.75]], "O": [[1.02, 10.04, 8.84], [3.23, 7.26, 2.46], [0.56, 6.56, 2.85], [5.35, 0.93, 3.8], [3.29, 8.9, 8.28], [6.38, 3.45, 5.18], [8.46, 6.95, 0.23], [9.38, 5.37, 5.88], [7.98, 0.13, 6.94], [2.85, 0.95, 4.31], [0.82, 8.64, 0.73], [3.62, 2.98, 6.11], [5.22, 3.33, 10.45], [3.25, 10.24, 2.39], [3.25, 4.86, 9.15], [5.65, 6.22, 9.94], [6.69, 1.62, 0.98], [4.76, 6.72, 7.43], [9.26, 9.61, 9.9], [9.57, 4.78, 8.8], [7.77, 7.36, 2.69], [4.03, 1.37, 0.87], [1.89, 1.58, 8.35], [6.09, 9.25, 7.62], [5.53, 8.6, 2.02], [1.06, 1.08, 0.07], [8.06, 1.55, 3.86], [5.82, 5.3, 1.69], [9.61, 1.49, 9.38], [10.0, 8.29, 6.66], [3.86, 8.21, 0.0], [2.31, 5.14, 4.0], [0.4, 0.53, 5.79], [1.38, 8.79, 4.08], [5.75, 3.87, 7.88], [0.38, 0.09, 2.83], [4.54, 0.49, 9.11], [3.09, 0.1, 6.65], [8.41, 10.08, 1.59], [10.67, 7.24, 9.5], [2.81, 4.85, 1.39], [0.6, 4.7, 0.34], [5.15, 5.99, 4.43], [9.19, 2.6, 6.39], [7.03, 7.67, 5.39], [9.55, 1.88, 1.45], [10.27, 3.3, 3.97], [8.79, 9.68, 4.72], [2.94, 7.28, 5.36], [4.86, 9.48, 4.97], [1.15, 6.55, 7.3], [6.62, 8.64, 10.26], [0.98, 3.62, 6.35], [7.84, 3.95, 10.68], [6.89, 1.03, 9.35], [1.57, 2.61, 2.17], [5.53, 1.17, 6.55], [7.28, 3.53, 2.66], [4.64, 3.06, 2.9], [8.17, 7.46, 8.18], [9.5, 4.59, 2.05]], "Zr": [[4.1, 5.01, 2.92], [5.01, 8.04, 9.03], [9.43, 5.17, 0.03], [0.8, 4.52, 2.5], [1.91, 1.83, 6.22], [8.39, 0.66, 0.17], [8.06, 8.86, 6.61], [4.97, 7.62, 5.67], [6.51, 7.13, 1.04], [9.2, 0.8, 5.41], [10.0, 6.43, 7.62]]}}, "density": {"method": "The volume that VASP's r²SCAN+rVV10 gave after the learned potential's quench.", "known_error": "It was 4% from the measured density (root mean square) in 45 oxide glasses and dense films.", "g_per_cm3": 4.74}, "thermal_conductivity": {"method": "Calculated by the harmonic theory of Allen and Feldman, in r²SCAN+rVV10 without spin, by our plane-wave PAW DFT code. That relaxed the cell's atoms again at its volume, to 0.003 eV/Å, and found its force constants by perturbation theory, at 500 eV and Γ. They were interpolated to 4×4×4 wavevectors, with the long-ranged forces of the Born charges. A mode's diffusivity sums its couplings to the others by the heat flux, and we gave that sum's delta function a Gaussian's standard deviation of 1.3 meV, which is four spacings of the lower half of the modes. The modes have Bose–Einstein statistics, and the structure is frozen at every temperature. Anharmonicity, the long free paths of sound waves, any electrons' heat and a film's interfaces are left out.", "known_error": "It usually reads low, and it failed its check on films. For about 55 bulk oxide glasses at room temperature, it gave a median 0.8 of the measured value, and 0.65 to 1.1 for eight in ten. About a quarter of those were measured as diffusivities, which we multiplied by our own heat capacities. For 19 oxide and nitride films the median was 0.8 too, but that range was 0.5 to 1.6, and it predicted the changes between one laboratory's films no better than assuming none. In–Zn and In–Ga–Zn oxides read 0.45 to 0.75, and no oxide of Hf or Zr could be checked. Other temperatures are nearly unchecked, and the cold values can be much lower still, as Si₃N₄'s was at 100 K.", "at_300_k_w_per_m_k": 0.926, "along_x_y_and_z_at_300_k_w_per_m_k": [0.972, 0.869, 0.937], "by_temperature_w_per_m_k": {"100 K": 0.409, "150 K": 0.599, "200 K": 0.744, "250 K": 0.85, "300 K": 0.926, "400 K": 1.02, "500 K": 1.08, "600 K": 1.11}}, "dielectric_response": {"method": "Perturbation theory in r²SCAN+rVV10 by our DFT code, on a shifted 2×2×2 mesh, with the ions' part from the harmonic modes at Γ. One soft mode can dominate that part in a cell.", "known_error": "These weren't themselves checked against measurements. In 356 oxide cells both constants were a median 2% above those of a method in VASP, whose static constant erred by about 25% against measured oxides. That one was 1.6 to 1.8 times too high for five of nine films with much La or Zr, and only 0.4 to 0.6 of the four highest measured constants, those of Nb₂O₅, SrTa₂O₆, LaLuO₃ and a bismuth borate.", "electronic_dielectric_constant": 3.71, "static_dielectric_constant": 17.2, "mean_born_charges_e": {"Al": 2.86, "La": 4.13, "O": -2.25, "Zr": 4.8}}, "run_times": ["r²SCAN+rVV10 relaxation, perturbation theory with a field and Allen–Feldman sums in our DFT code (98 atoms): 535 s on 16 vCPUs (AMD EPYC)."]}